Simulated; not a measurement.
{"formula": "Sr(IO3)2", "space_group": "P-1", "property": "band gap under pressure", "method": {"name": "r²SCAN, from cells of slightly less and more volume with the shape and atoms relaxed, at 0 K", "program": "dft", "known_error": "In our tests of r²SCAN on nine mostly stiff crystals without moments, the gap's dE/d ln V was on average 1.0 eV from the measured one and its dE/dP 7 meV per GPa, though a soft crystal's error per GPa can be many times that."}, "notes": ["The slopes leave out spin–orbit coupling, which can change them.", "The remaining notes are on the crystal's structure and ground state.", "The gap in r²SCAN is typically 20 to 30% too narrow, by our tests."], "values": {"gap_slope_with_pressure_meV_per_GPa": -65.2, "gap_slope_with_log_volume_eV": 2.45, "least_direct_gap_slope_with_log_volume_eV": 2.18, "hydrostatic_bulk_modulus_GPa": 37.6}, "structure": {"cell": {"a": 7.048, "b": 7.079, "c": 13.125, "alpha": 83.95, "beta": 84.55, "gamma": 63.27}, "sites": [["Sr", "2i", 0.0132, 0.1344, 0.1351], ["Sr", "2i", 0.0489, 0.6861, 0.3731], ["I", "2i", 0.3138, 0.4868, 0.1151], ["I", "2i", 0.3129, 0.1694, 0.8644], ["I", "2i", 0.3328, 0.6104, 0.6169], ["I", "2i", 0.3372, 0.045, 0.3778], ["O", "2i", 0.0646, 0.4684, 0.1425], ["O", "2i", 0.0947, 0.0554, 0.3326], ["O", "2i", 0.1495, 0.5331, 0.5665], ["O", "2i", 0.1786, 0.0511, 0.9539], ["O", "2i", 0.236, 0.1099, 0.7485], ["O", "2i", 0.2364, 0.7293, 0.1772], ["O", "2i", 0.2615, 0.06, 0.5136], ["O", "2i", 0.2812, 0.5708, 0.9798], ["O", "2i", 0.2945, 0.5699, 0.7537], ["O", "2i", 0.3129, 0.3099, 0.3419], ["O", "2i", 0.4196, 0.0469, 0.1367], ["O", "2i", 0.4238, 0.6332, 0.4058]], "relaxed_in": "r²SCAN", "starting_structure": "a measured one from the Crystallography Open Database"}, "ground_state": {"method": "r²SCAN", "program": "dft", "energy_above_hull_meV_per_atom": 0, "band_gap_eV": 4.05, "band_gap_with_spin_orbit_eV": 3.99, "magnetic_order": "none"}, "notes_on_the_results": {"notes": ["With 2% less and more volume (steps of 0.02 in ln V), and the shape and atoms relaxed, the pressure changes by +0.79 and −0.71 GPa, which is a bulk modulus of 37.6 GPa. Each 1% of volume changes a by 0.36%, b by 0.35% and c by 0.29%, and the angles too.", "The r²SCAN gap changes by −48 meV when squeezed and by +50 meV when stretched, so dE/d ln V is 2.45 eV and dE/dP is −65.2 meV per GPa.", "The least direct gap changes by −43 meV when squeezed and by +44 meV when stretched, so its dE/d ln V is 2.18 eV and its dE/dP is −58.1 meV per GPa."]}, "run_times": {"this_property": ["r²SCAN relaxation in a fixed cell, 11 runs (36 atoms, 80 k-points): from 46 s (3 steps) to 3.3 min (6 steps) on 16 vCPUs, summing to 20 min.", "r²SCAN single point with band energies, 3 runs (36 atoms, 18 k-points, bands at 41 k-points): 16 to 34 s each on 16 vCPUs, summing to 77 s.", "Together these used 5.8 vCPU-hours."]}}